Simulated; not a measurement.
{"formula": "TiCrB4", "space_group": "P6/mmm", "property": "plasma frequency and Fermi velocity", "method": {"name": "r²SCAN", "program": "The DFT code and BoltzTraP2 26.3.1", "known_error": "In our tests on 28 metals, its plasma frequencies missed the measured ones by 13% in the median and were mostly too high, most of all in the magnets Fe and FeSn, at 1.7 and 2.6 times the measured."}, "notes": ["BoltzTraP2 interpolated the bands from 728 irreducible k-points. The sums over the Fermi surface are at 300 K, without spin–orbit coupling. The plasma frequency is Drude's, unscreened. All electrons are taken to have one mean free path λ, which isn't calculated. Correlations that make electrons heavier are left out.", "These are the figures of the magnetic order that is given, and can change much with that order.", "The remaining notes are on the crystal's structure and ground state.", "r²SCAN puts the magnetic metals Cr, Fe and Co too low in energy beside many of their compounds, so one that has been made can seem unstable, most of all where that element is among its competing phases.", "r²SCAN can give a metal moments that are too large, or that the real one lacks, and can choose the wrong order."], "structure": {"cell": {"a": 3.019, "c": 6.207}, "sites": [["Ti", "1a", 0, 0, 0], ["Cr", "1b", 0, 0, 0.5], ["B", "4h", "1/3", "2/3", 0.2587]], "relaxed_in": "r²SCAN", "starting_structure": "a calculated one from the Materials Project"}, "values": {"plasma_frequency_eV": 3.69, "rms_fermi_velocity_1e5_m_per_s": 3.87, "resistivity_times_mean_free_path_1e-16_ohm_m2": 15.0, "lowest_plasma_frequency_eV": 3.61, "highest_plasma_frequency_eV": 3.84, "resistivity_times_mean_free_path_along_best_axis_1e-16_ohm_m2": 13.3, "resistivity_times_mean_free_path_along_worst_axis_1e-16_ohm_m2": 16.1, "spin_polarisation_of_current_percent": 33}, "ground_state": {"method": "r²SCAN", "program": "dft", "energy_above_hull_meV_per_atom": 14, "magnetic_order": "ferromagnetic"}, "notes_on_the_results": {"notes": ["The plasma frequency is 3.61 eV in the ab plane and 3.84 along c, with a root mean square of 3.69.", "The resistivity times λ is 16.1 × 10⁻¹⁶ Ω m² in the ab plane and 13.3 along c, with a harmonic mean of 15.0.", "The mean plasma frequency is 3.00 eV for the majority spin and 2.14 eV for the minority spin, which add in squares. In these sums the two spins have 0.23 and 0.06 states per eV and atom, with root-mean-square velocities of 3.53 and 4.97 × 10⁵ m/s. With one relaxation time, the current's spin polarisation is 33%, in favour of the majority spin."]}, "run_times": {"this_property": ["r²SCAN single point with band energies (6 atoms, 2,048 k-points, bands at 135 k-points, spin-polarised): 12 s on 4 vCPUs (AMD EPYC).", "r²SCAN single point with band energies, 4 runs (6 atoms, 2,048 k-points, spin-polarised): from 7 s (bands at 312 k-points) to 11 s (bands at 320 k-points) on 16 vCPUs (AMD EPYC), summing to 35 s.", "BoltzTraP2, band interpolation and Boltzmann transport, 3 runs (6 atoms, 7 bands): from 10 s (135 irreducible k-points) to 13 s (728 irreducible k-points) on 4 vCPUs (Intel Xeon), summing to 36 s.", "Together these used 13 vCPU-minutes."]}}